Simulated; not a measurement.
{"what": "The least recoil energy that knocks O off a surface, as in sputtering and in the ion step of plasma atomic layer etching", "surface": "bare α-quartz SiO₂(0001), closed by siloxane bridges", "kick": "It's given to the O atom, 25° from the outward normal, towards one azimuth that was drawn at random from those with no atom straight ahead.", "series": "Other records change the material, its ending, the modifier, its coverage, the kicked atoms or the angle.", "method": "Born–Oppenheimer molecular dynamics in plane-wave PAW DFT, with r²SCAN in VASP, a cutoff of 400 eV and no dipole correction. It has Γ alone, Gaussian smearing of 0.08 eV, whose free energy it follows, and the PAW files H, O and Si.", "search": "The kicked atoms are given one common velocity, and the rest start still, at 0 K. Velocity Verlet moves them on VASP's forces, with no thermostat and a time step that keeps each move under about 0.1 Å. As bonds stretch, the electrons are solved again from spin-polarised starts, and a lower state is taken. A trial near the threshold then goes back to about where that state became the lower. The energy that it still gains is added to the outward motion of the kicked atoms and their ligands. A trial ends once the leading atom has turned back, or has come clear, with whatever it carries, by 2.5 Å more than the covalent radii's sum and at least 4 Å, or by 0.8 Å less once it's over the whole slab and pulled by under 0.2 eV/Å. One that does neither in 1.6 ps or 700 steps, or that nears the slab's next image, counts as not leaving. One that is clear counts as leaving if it has energy to spare. That is its kinetic energy along the normal, less the binding that remains and the numerical drift of the total energy, of which a hot molecule, or one with atoms that weren't kicked, is charged only its rise's share. The binding comes from the slab and the fragment calculated apart, each neutral and as it stands. Kicks are tried until one that takes it off and one that doesn't lie within 6%. That assumes that a stronger kick never does less, which can fail where the atom runs into others or can take them with it. Where that seemed likely, a weaker kick was tried too.", "limits": "This is one site and one direction, and counts only the first flight. What leaves is taken to be neutral, and the electrons stay in their lowest state that was found. Their total spin is free to change, which a real flight may be too quick for, and would then cost more. There are no vibrations, which would spread the threshold, and no spin–orbit coupling, which would lower it for a heavy open-shell atom. It isn't the ion energy at which sputtering begins, since an ion passes on only part of its energy, and that has to be turned outwards.", "check_against_measurements": "Three thresholds in r²SCAN were checked against electron-beam damage. A threshold's largest part is the energy to free an atom, which was checked by 24 elements' cohesive energies, without zero-point or spin–orbit terms. In r²SCAN those are a mean of 0.36 eV (6%) off, and the differences between elements 0.51 eV (25%), of which 94% have the right sign. The three thresholds meet the marks that were set beforehand, and those differences miss theirs, of 20%. Neither check has a surface of this sort, so it's unchecked.", "slab": "H₁₄O₇₇Si₃₅, over 144 Å². The slab was cut from the bulk crystal, with five planes of Si. Its lowest layers are held at the bulk's places, and their cut bonds are capped with OH. Its top was annealed with the learned potential PET-MAD-S 1.6, and r²SCAN+rVV10 then chose among several forms. Its highest filled level lies at its back. Its lattice is r²SCAN+rVV10's, from our DFT code. Its free atoms were relaxed in r²SCAN in VASP, to a largest force of 0.02 eV/Å.", "threshold_in_r²SCAN": {"eV": 11.0, "between_eV": [10.97, 11.57], "found": "where the spare energy vanishes, by interpolation", "the_O_leaves_just_above_it_as": "O", "ratio_to_the_frozen_removal_energy": 1.22}, "the_kicked_atoms": {"about": "In r²SCAN, before the kick. Bonds are judged by distance, up to 1.25 times the covalent radii's sum, but none is counted between a compound's cations, and only one for an H on a non-metal. Bader's charges scatter by about 0.1 e between like atoms.", "kicked_mass_Da": 16.0, "depth_of_the_O_under_the_highest_atom_Å": 0.0, "bonds_to_the_rest_Å": {"O–Si": [1.61, 1.61]}, "Bader_charges_e": {"the_kicked_O": -1.61, "mean_of_the_atoms_that_hold_it": {"Si": 3.22}}, "the_slab's_gap_on_these_k_points_eV": 6.59}, "frozen_removal_energy": {"about": "The energy to take the kicked atoms far away with every atom frozen, theirs and the slab's, as single points on the r²SCAN structure. The slab and the free atoms are each neutral, and each the lowest that a few starting spins led to. The other methods start from r²SCAN's electronic states, and only rVV10 has long-range dispersion. Nothing relaxes, so it's more than a desorption energy.", "eV": {"r²SCAN": 9.03, "r²SCAN+rVV10": 9.1, "PBEsol": 9.23, "RPBE": 8.29, "HSE06": 8.78}, "the_methods": "agree that it costs energy", "spread_eV": 0.93, "spread_%_of_r²SCAN's": 10.3, "moments_in_r²SCAN_μB": {"free O": 2, "the slab that is left": 0.0}}, "trials_in_r²SCAN": [{"kick_eV": 10.97, "outcome": "O comes clear, but would fall back", "after_fs": 111, "steps_calculated": 54, "highest_rise_Å": 3.01, "kinetic_energy_along_the_normal_eV": 0.14, "binding_that_remains_eV": 0.05, "spare_eV": 0.0, "gained_by_changes_of_spin_state_eV": 0.15, "drift_of_the_total_energy_%_of_the_kick": 0.8}, {"kick_eV": 11.57, "outcome": "O leaves", "after_fs": 68, "steps_calculated": 49, "highest_rise_Å": 3.12, "kinetic_energy_along_the_normal_eV": 0.78, "binding_that_remains_eV": 0.05, "spare_eV": 0.64, "gained_by_changes_of_spin_state_eV": 0.06, "drift_of_the_total_energy_%_of_the_kick": 0.7}, {"kick_eV": 14.27, "outcome": "O leaves", "after_fs": 37, "steps_calculated": 41, "highest_rise_Å": 2.84, "kinetic_energy_along_the_normal_eV": 3.19, "binding_that_remains_eV": 0.09, "spare_eV": 3.06, "gained_by_changes_of_spin_state_eV": 0.04, "drift_of_the_total_energy_%_of_the_kick": 0.3}], "the_slowest_flight_that_left": {"about": "In r²SCAN, after the kick of 11.57 eV. The rise, the kinetic energy and the pull are along the normal, for the centre of mass of the kicked atoms with any ligands that hung on them, less any that have broken away. Their moment is that within the PAW spheres, which hold only part of it.", "columns": ["fs", "rise_Å", "kinetic_energy_eV", "the_cell's_potential_energy_eV", "pull_back_eV_per_Å", "moment_μB"], "rows": [[5.47, 0.56, 7.5, 2.01, 6.67, 0.0], [11.01, 1.02, 4.11, 5.36, 7.4, 0.0], [20.35, 1.52, 1.55, 8.02, 1.61, 1.21], [33.13, 2.0, 0.95, 9.0, 0.67, 1.43], [50.49, 2.56, 0.82, 9.03, 0.02, 1.56], [66.17, 3.05, 0.79, 9.1, 0.09, 1.57]], "hardest_pull_eV_per_Å": 7.61, "at_a_rise_of_Å": 0.87, "as_O_comes_clear": {"angle_from_the_normal_deg": 39, "kinetic_energy_of_its_sideways_motion_eV": 0.53, "kinetic_energy_of_the_slab_eV": 1.17, "largest_move_of_an_atom_of_the_slab_Å": 0.68}}, "least_energy_of_a_particle_that_could_give_the_kick": {"about": "By the kinematics of one elastic head-on collision, from the r²SCAN threshold. They hold only for one direct hit from behind the atom, as by an electron that has crossed a thin foil, and aren't thresholds for a plasma's ions.", "an_ion_eV": {"He": 17.1, "Ne": 11.1, "Ar": 13.4, "Kr": 20.4, "Xe": 28.3}, "an_electron_keV": 74.6}, "tests_of_the_method": {"The frozen removal energy in r²SCAN on a shifted 2×2 mesh": {"eV": 9.04, "difference_eV": 0.01, "difference_%": 0.1}}, "structure": {"about": "In Å, with atoms counted from 0.", "cell": [[12.878, 0.0, 0.0], [-6.439, 11.153, 0.0], [0.0, 0.0, 21.9]], "symbols": ["Si", "Si", "Si", "Si", "Si", "Si", "Si", "O", "O", "O", "O", "O", "O", "O", "O", "O", "O", "O", "O", "O", "O", "Si", "Si", "Si", "Si", "Si", "Si", "Si", "O", "O", "O", "O", "O", "O", "O", "O", "O", "O", "O", "O", "O", "O", "Si", "Si", "Si", "Si", "Si", "Si", "Si", "O", "O", "O", "O", "O", "O", "O", "O", "O", "O", "O", "O", "O", "O", "Si", "Si", "Si", "Si", "Si", "Si", "Si", "O", "O", "O", "O", "O", "O", "O", "O", "O", "O", "O", "O", "O", "O", "Si", "Si", "Si", "Si", "Si", "Si", "Si", "O", "O", "O", "O", "O", "O", "O", "O", "O", "O", "O", "O", "O", "O", "H", "H", "H", "H", "H", "H", "H", "H", "H", "H", "H", "H", "H", "H", "O", "O", "O", "O", "O", "O", "O"], "positions": [[-0.493, 2.562, 3.098], [-1.413, 7.342, 3.098], [4.106, 0.968, 3.098], [3.186, 5.748, 3.098], [2.267, 10.528, 3.098], [7.786, 4.155, 3.098], [6.866, 8.935, 3.098], [0.478, 3.7, 3.697], [-0.442, 8.48, 3.697], [5.077, 2.107, 3.697], [4.157, 6.887, 3.697], [9.677, 0.514, 3.697], [8.757, 5.293, 3.697], [-5.042, 10.073, 3.697], [-2.709, 11.097, 4.291], [2.81, 4.724, 4.291], [1.891, 9.504, 4.291], [7.41, 3.131, 4.291], [6.49, 7.911, 4.291], [-0.869, 1.538, 4.291], [-1.789, 6.317, 4.291], [-3.974, 10.299, 4.89], [1.545, 3.926, 4.89], [0.625, 8.706, 4.89], [6.144, 2.333, 4.89], [5.224, 7.113, 4.89], [10.744, 0.739, 4.89], [-3.054, 5.519, 4.89], [1.939, 2.488, 5.489], [1.022, 7.268, 5.488], [6.539, 0.893, 5.484], [5.62, 5.674, 5.488], [4.704, 10.455, 5.489], [10.223, 4.082, 5.488], [-3.578, 8.86, 5.488], [-4.566, 11.149, 6.125], [0.95, 4.778, 6.123], [0.03, 9.556, 6.124], [5.55, 3.182, 6.125], [4.632, 7.964, 6.124], [10.15, 1.59, 6.124], [-3.649, 6.369, 6.124], [1.859, 1.482, 6.74], [0.939, 6.263, 6.739], [0.017, 11.042, 6.737], [5.539, 4.668, 6.739], [4.621, 9.45, 6.739], [10.142, 3.076, 6.739], [-3.66, 7.855, 6.739], [0.554, 1.579, 7.702], [-0.367, 6.361, 7.701], [-1.29, 11.141, 7.697], [4.232, 4.768, 7.699], [3.314, 9.55, 7.699], [8.835, 3.175, 7.699], [7.912, 7.953, 7.7], [3.1, 1.829, 7.72], [2.18, 6.608, 7.721], [7.697, 0.237, 7.717], [6.78, 5.011, 7.72], [5.861, 9.795, 7.722], [-1.495, 3.42, 7.72], [-2.42, 8.199, 7.72], [-1.366, 3.505, 9.336], [-2.29, 8.285, 9.336], [3.231, 1.913, 9.336], [2.311, 6.692, 9.336], [7.829, 0.319, 9.333], [6.911, 5.096, 9.336], [5.99, 9.878, 9.338], [-0.338, 4.664, 9.74], [-1.261, 9.444, 9.738], [4.262, 3.069, 9.738], [3.339, 7.85, 9.739], [8.861, 1.475, 9.736], [7.94, 6.255, 9.739], [-5.859, 11.035, 9.743], [1.778, 2.194, 9.968], [0.858, 6.974, 9.967], [6.375, 0.603, 9.963], [5.458, 5.378, 9.967], [4.536, 10.16, 9.968], [10.058, 3.787, 9.965], [-3.743, 8.566, 9.967], [0.508, 1.434, 9.328], [-0.413, 6.216, 9.327], [-1.335, 10.996, 9.324], [4.187, 4.621, 9.326], [3.266, 9.402, 9.326], [8.788, 3.027, 9.325], [7.865, 7.807, 9.327], [0.299, 1.628, 2.0], [-0.621, 6.408, 2.0], [4.898, 0.035, 2.0], [3.978, 4.815, 2.0], [3.058, 9.595, 2.0], [8.578, 3.222, 2.0], [7.658, 8.001, 2.0], [-1.658, 3.46, 2.441], [-2.578, 8.24, 2.441], [2.942, 1.867, 2.441], [2.022, 6.647, 2.441], [7.541, 0.274, 2.441], [6.621, 5.054, 2.441], [5.701, 9.833, 2.441], [0.004, 0.703, 2.009], [-0.916, 5.483, 2.009], [-1.836, 10.263, 2.009], [3.683, 3.89, 2.009], [2.764, 8.669, 2.009], [8.283, 2.296, 2.009], [7.363, 7.076, 2.009], [10.314, 3.192, 2.192], [-3.484, 7.972, 2.192], [2.035, 1.599, 2.192], [1.115, 6.379, 2.192], [6.634, 0.006, 2.192], [5.714, 4.786, 2.192], [4.794, 9.565, 2.192], [-0.836, 2.093, 9.893], [-1.757, 6.873, 9.892], [3.76, 0.499, 9.89], [2.843, 5.279, 9.891], [1.919, 10.058, 9.887], [7.443, 3.683, 9.891], [6.52, 8.464, 9.891]], "held_atoms": [0, 1, 2, 3, 4, 5, 6, 7, 8, 9, 10, 11, 12, 13, 14, 15, 16, 17, 18, 19, 20, 21, 22, 23, 24, 25, 26, 27, 91, 92, 93, 94, 95, 96, 97, 98, 99, 100, 101, 102, 103, 104, 105, 106, 107, 108, 109, 110, 111, 112, 113, 114, 115, 116, 117, 118], "kicked_atoms": [77], "direction_of_the_kick": [0.145, -0.397, 0.906], "moves_of_over_0.2_Å_by_the_end_of_the_trial_at_11.57_eV": {"O 28": [-0.03, 0.17, 0.28], "O 56": [0.08, -0.01, 0.21], "Si 63": [0.17, -0.11, 0.07], "Si 65": [-0.2, -0.17, 0.29], "O 72": [-0.45, -0.02, 0.5], "O 76": [0.04, -0.08, 0.22], "O 77": [0.69, -2.07, 3.12], "O 80": [-0.04, -0.2, -0.01], "O 82": [0.13, -0.16, 0.0], "Si 84": [0.23, -0.06, 0.24], "Si 87": [-0.11, -0.16, 0.09], "O 119": [0.43, 0.17, 0.41], "O 121": [0.0, -0.11, 0.24]}}, "run_times": ["r²SCAN relaxation in VASP (126 atoms): 450 s on 32 vCPUs (AMD EPYC).", "single point in VASP (r²SCAN), 7 runs (125 to 126 atoms): 179 to 293 s each on 32 vCPUs (AMD EPYC, Intel Xeon).", "single points of a free atom or molecule in VASP, in several spin states (r²SCAN) (1 atoms): 37 s on 16 vCPUs (AMD EPYC).", "a leg of a r²SCAN trajectory in VASP, 6 runs (126 atoms): 772 to 4,766 s each on 32 vCPUs (AMD EPYC).", "single points in VASP (r²SCAN, r²SCAN+rVV10, PBEsol, RPBE), 2 runs (125 to 126 atoms): 190 to 833 s each on 32 vCPUs (AMD EPYC, Intel Xeon).", "single points of a free atom or molecule in VASP, in several spin states (r²SCAN, r²SCAN+rVV10, PBEsol, RPBE) (1 atoms): 45 s on 16 vCPUs (AMD EPYC).", "r²SCAN single point in VASP, with Bader's charges by critic2 (126 atoms): 130 s on 32 vCPUs (AMD EPYC).", "single points in VASP (r²SCAN, HSE06), 2 runs (125 to 126 atoms): 520 to 608 s each on 32 vCPUs (AMD EPYC, Intel Xeon).", "single points of a free atom or molecule in VASP, in several spin states (r²SCAN, HSE06) (1 atoms): 55 s on 16 vCPUs (AMD EPYC)."]}